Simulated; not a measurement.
{"formula": "MnRu4Ga3", "space_group": "I4/mmm", "property": "Mössbauer parameters", "of": {"nucleus": "99Ru"}, "method": {"name": "r²SCAN", "program": "dft", "known_error": "In our tests its isomer shifts missed 11 measured ones by 0.06 mm/s on average, of a range of 1.9."}, "notes": ["The parameters are for atoms at rest. Velocities are for the γ ray of 89.4 keV. The coupling is eQVzz, for the excited level's tabulated quadrupole moment Q of +231 mb (Stone, IAEA, INDC(NDS)-0833, 2021).", "The hyperfine field rests on the calculated magnetic order, leaves out its orbital and dipolar parts, which can be as large, and isn't given as a value. In our tests on two oxides, with parallel spins, it was 0.9 and 2.9 times the measured one.", "The isomer shift is against Ru metal, from the density at the nucleus by a straight line that is fitted to the measured shifts of 11 sites. Four of those are complex ions, which we calculated in salts of our own choice. We haven't compared this nucleus's calculated couplings with measured ones.", "The gradients are those of the magnetic state, whose order, uneven filling of the orbitals or slight distortion can give a site a gradient or an asymmetry that the structure's symmetry forbids.", "A range runs over a site's atoms, which the magnetic state makes differ.", "The remaining notes are on the crystal's structure and ground state.", "r²SCAN can give a metal moments that are too large, or that the real one lacks, and can choose the wrong order."], "caution": "Some of these results are doubtful; see the notes after them.", "structure": {"cell": {"a": 4.226, "c": 11.978}, "sites": [["Mn", "2a", 0, 0, 0], ["Ru", "8g", 0, 0.5, 0.1249], ["Ga", "2b", 0, 0, 0.5], ["Ga", "4e", 0, 0, 0.2496]], "relaxed_in": "r²SCAN", "starting_structure": "a calculated one from the Alexandria database"}, "values": {"sites": {"Ru": {"isomer_shift_mm_per_s": -0.47, "quadrupole_coupling_mm_per_s": 0.12, "Vzz_1e21_V_per_m2": {"from": 1.53, "to": 1.63}, "asymmetry": {"from": 0.1, "to": 0.34}, "Vzz_axis": "at right angles to c", "contact_hyperfine_field_T": null}}}, "ground_state": {"method": "r²SCAN", "program": "dft", "energy_above_hull_meV_per_atom": 0, "magnetic_order": "antiferromagnetic"}, "notes_on_the_results": {"notes": ["At Ru, a coarser mesh of k-points changes the quadrupole coupling by 0.01 mm/s.", "At Ru the calculation gives a contact hyperfine field of size 0.0 to 2.9 T.", "By Löwdin's projections, Ru's d orbitals hold 7.49 electrons, and dxy + dx²−y² − (dxz + dyz)/2 − dz² is +0.06, with z along the axis of Vzz. These counts move charge from anions to cations, so they compare only between sites with like neighbours, and to about 0.03 electron. A positive imbalance makes Vzz more positive, but uneven p orbitals, which aren't counted, often outweigh it."]}, "run_times": {"this_property": ["r²SCAN single point with electric field gradients, 2 runs (32 atoms, spin-polarised): 58 s (144 k-points) and 1.8 min (288 k-points) on 16 vCPUs (AMD EPYC).", "r²SCAN single point (32 atoms, 288 k-points, spin-polarised): 2.0 min on 16 vCPUs (AMD EPYC).", "Together these used 77 vCPU-minutes."]}}